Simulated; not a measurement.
{"formula": "LaMgBi3", "space_group": "Pbcm", "property": "relaxed structure and formation energy", "method": {"name": "r²SCAN+rVV10", "program": "dft"}, "notes": ["A learned potential took the relaxation's first steps, and DFT finished it. No distortion of lower symmetry was looked for, except any that an order of spins or orbitals brings, so the crystal may be unstable against one.", "The values with spin–orbit coupling rest on a further run, with no atom moved. All the others leave it out.", "The hull is built from a list of measured and predicted phases of these elements, in the same method. Most of those were relaxed by a learned potential and then loosely by DFT, which in a few left the potential's cell as it was.", "Without spin–orbit coupling, which lowers free atoms of Tl, Pb, Bi and Po, the cohesive energy is too high.", "The states at the Fermi level are averaged over about 0.1 eV.", "A label such as Bi1 counts that element's sites, in the structure's order.", "The formation energy is relative to double hcp La, hcp Mg and rhombohedral Bi.", "Our list of phases has no other structure of this formula, so none was compared."], "structure": {"cell": {"a": 14.09, "b": 6.457, "c": 6.596}, "sites": [["La", "4d", 0.1823, 0.0039, 0.25], ["Mg", "4c", 0.6063, 0.25, 0], ["Bi", "4c", 0.998, 0.25, 0], ["Bi", "4d", 0.2497, 0.4998, 0.25], ["Bi", "4d", 0.4221, 0.1747, 0.25]], "relaxed_in": "r²SCAN+rVV10", "before_relaxation": {"source": "a calculated one from the Alexandria database", "space_group": "Pbcm", "cell": {"a": 14.173, "b": 6.548, "c": 6.633}, "sites": [["La", "4d", 0.1826, 0.002, 0.25], ["Mg", "4c", 0.61, 0.25, 0], ["Bi", "4c", 0.9983, 0.25, 0], ["Bi", "4d", 0.2433, 0.4973, 0.25], ["Bi", "4d", 0.4221, 0.1761, 0.25]]}}, "values": {"formation_energy_eV_per_atom": -0.594, "energy_above_hull_meV_per_atom": 48, "cohesive_energy_eV_per_atom": 3.33, "band_gap_eV": 0.0, "states_at_fermi_level_per_eV_per_atom": 0.46, "unenhanced_sommerfeld_coefficient_mJ_per_K2_per_mol_of_atoms": 1.08, "density_g_per_cm3": 8.75, "volume_Å3_per_atom": 30.0, "magnetic_order": "none", "formation_energy_with_spin_orbit_eV_per_atom": -0.585, "band_gap_with_spin_orbit_eV": 0.0, "states_at_fermi_level_with_spin_orbit_per_eV_per_atom": 0.49, "dimensions_of_bonding": 3, "is_polar": false, "nearest_neighbours_Å": {"Mg–Bi": 3.07, "Bi–Bi": 3.21, "La–Bi": 3.34}, "neighbours": {"La": "9 Bi at 3.34 to 3.55 Å and 2 Mg at 3.78 Å", "Mg": "6 Bi (2 at 3.07, 2 at 3.11 and 2 at 3.23 Å), 2 Mg at 3.30 Å and 2 La at 3.78 Å", "Bi1": "4 Bi (2 at 3.23 and 2 at 3.30 Å) and 4 La (2 at 3.44 and 2 at 3.46 Å)", "Bi2": "2 Mg at 3.07 Å, 1 Bi at 3.21 Å and 4 La (1 at 3.34, 1 at 3.39 and 2 at 3.43 Å)", "Bi3": "4 Mg (2 at 3.11 and 2 at 3.23 Å), 3 Bi (1 at 3.21 and 2 at 3.44 Å) and 1 La at 3.55 Å"}, "lowest_mixture_of_other_formulas": [{"formula": "La3Mg2Bi6", "space_group": "C2/m", "share_of_atoms": 0.733, "formation_energy_eV_per_atom": -0.827, "structure_is_by_analogy": true}, {"formula": "Bi", "share_of_atoms": 0.156}, {"formula": "Mg3Bi2", "space_group": "P-3m1", "share_of_atoms": 0.111, "formation_energy_eV_per_atom": -0.31, "structure_is_from": "the Materials Project"}], "energy_above_that_mixture_meV_per_atom": 48}, "notes_on_the_results": {"notes": ["The relaxed crystal is itself among the listed phases, one from Alexandria.", "No moments survive from a start with parallel spins."], "on_the_method": {"known_error": "On compounds with a large volume per atom in our tests, it missed measured formation enthalpies by 0.06 eV per atom and volumes by 1.7% on average. Its competing phases and elements may have used any of our builds. Put on one zero, their energies agreed within 0.13 meV per atom in nine of ten, but about one magnetic run in fifty ended in another state."}}, "run_times": {"relaxation_and_ground_state": ["The learned potential PET-MAD, first guess at the structure, which DFT may not use (20 atoms): 16 s on 4 vCPUs (Intel Xeon).", "r²SCAN+rVV10 single point (20 atoms, 18 k-points, spin-polarised): 40 s on 4 vCPUs (Intel Xeon).", "r²SCAN+rVV10 single point, 3 runs (20 atoms): from 15 s (60 k-points, light settings) to 27 s (168 k-points) on 16 vCPUs (Intel Xeon), summing to 62 s.", "r²SCAN+rVV10 relaxation (20 atoms, 64 k-points, 6 steps): 23 s on 16 vCPUs (Intel Xeon).", "r²SCAN+rVV10 single point with band energies (20 atoms, 72 k-points, bands at 99 k-points): 65 s on 16 vCPUs (Intel Xeon).", "r²SCAN+rVV10 single point with density of states (20 atoms, 36 k-points, 288-point k-mesh for the density of states): 36 s on 16 vCPUs (Intel Xeon).", "r²SCAN+rVV10+SOC single point with density of states (20 atoms, 36 k-points, 288-point k-mesh for the density of states): 2.4 min on 16 vCPUs (Intel Xeon).", "Together these used 92 vCPU-minutes."]}}